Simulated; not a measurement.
{"formula": "CsHgHfTe3", "space_group": "P-1", "property": "electric field gradients and quadrupole couplings", "method": {"name": "r²SCAN+rVV10", "program": "dft", "known_error": "These runs use's own PAW data, which differ from the ground state's."}, "notes": ["The gradients are for atoms at rest. Vzz is the tensor's principal value of largest size. A coupling is the size of eQVzz/h, for the isotope's tabulated quadrupole moment Q (Stone, IAEA, INDC(NDS)-0833, 2021). A site's number counts its element's sites in the structure's order.", "Spin–orbit coupling is left out, which can move the gradients at and beside Hg, Hf and Te. In our tests it moved some heavy elements' by next to nothing, and Bi's in Bi₂Se₃ by over half.", "We haven't compared a gradient at Hg with measurement, so the known error doesn't cover it.", "The remaining notes are on the crystal's structure and ground state.", "The crystal's structure is within 0.1 Å of space group C2/m.", "The ground state's two gaps alone don't show whether spin–orbit coupling has inverted the bands.", "Without spin–orbit coupling, a narrow gap in r²SCAN+rVV10 of a compound of Sb, Te, Hg or Tl can be too wide as well as too narrow.", "With spin–orbit coupling a gap in r²SCAN+rVV10 is usually too narrow, unless the bands are inverted, so it needn't be nearer the real one than the gap without."], "values": {"sites": {"Cs": {"Vzz_1e21_V_per_m2": 7.87, "asymmetry": 0.25, "isotope": "133Cs", "quadrupole_coupling_size_MHz": 0.652, "highest_NQR_line_MHz": 0.139}, "Hg": {"Vzz_1e21_V_per_m2": -22.6, "asymmetry": 0.43, "Vzz_axis": "at 12° to its shortest bond (to Hg)", "isotope": "201Hg", "quadrupole_coupling_size_MHz": 212, "highest_NQR_line_MHz": 109}, "Hf": {"Vzz_1e21_V_per_m2": -10.6, "asymmetry": 0.07, "isotope": "177Hf", "quadrupole_coupling_size_MHz": 865, "highest_NQR_line_MHz": 185}, "Te1": {"Vzz_1e21_V_per_m2": -19.7, "asymmetry": 0.04}, "Te2": {"Vzz_1e21_V_per_m2": -6.34, "asymmetry": 0.71}, "Te3": {"Vzz_1e21_V_per_m2": 11.7, "asymmetry": 0.74}}}, "structure": {"cell": {"a": 4.19, "b": 9.248, "c": 11.862, "alpha": 104.68, "beta": 100.1, "gamma": 90.02}, "sites": [["Cs", "2i", 0.1077, 0.2951, 0.2136], ["Hg", "2i", 0.4575, 0.3688, 0.917], ["Hf", "2i", 0.1751, 0.8525, 0.3489], ["Te", "2i", 0.057, 0.856, 0.1105], ["Te", "2i", 0.3043, 0.9177, 0.6098], ["Te", "2i", 0.3265, 0.365, 0.654]], "relaxed_in": "r²SCAN+rVV10", "starting_structure": "a guess, made by putting other elements into another crystal's structure, and relaxing or resizing it with learned potentials"}, "ground_state": {"method": "r²SCAN+rVV10", "program": "dft", "energy_above_hull_meV_per_atom": 9, "magnetic_order": "none"}, "run_times": {"this_property": ["r²SCAN+rVV10 single point with electric field gradients (12 atoms, 96 k-points): 87 s on 4 vCPUs (Intel Xeon)."]}}